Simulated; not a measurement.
{"formula": "Ag2Cr2RhS6", "space_group": "C2/m", "property": "lattice thermal conductivity", "of": {"temperature_K": 600}, "method": {"name": "the phonons' Boltzmann equation with three-phonon, four-phonon and isotope scattering but none by electrons or spins, and wave-like tunnelling between branches, on forces from r²SCAN", "program": "The DFT code, phono3py 4.13 and FourPhonon 1.3, with our own scripts for the force constants", "known_error": "In our tests near 300 K, some in PBEsol, crystals that were too anharmonic for this method or had imaginary modes came out at 0.3 to 4 times the measured value."}, "notes": ["The crystal is taken as perfectly ordered, and any mixing of its elements on one kind of site, as in a solid solution, would usually lower the conductivity, and greatly if their masses differ widely.", "An element's sites are numbered in the order in which the structure lists them.", "The supercells' electrons are smeared by 0.2 eV, which weakens any anomaly that comes from the Fermi surface.", "Wavevectors q are in the reciprocal axes of the conventional cell.", "The remaining notes are on the crystal's structure and ground state.", "r²SCAN can give a metal moments that are too large, or that the real one lacks, and can choose the wrong order."], "caution": "Some of these results are doubtful; see the notes after them.", "values": {"conductivity_W_per_m_K": null}, "structure": {"cell": {"a": 6.046, "b": 10.164, "c": 7.361, "beta": 101.45}, "sites": [["Ag", "4g", 0, 0.1587, 0], ["Cr", "4h", 0, 0.3487, 0.5], ["Rh", "2c", 0, 0, 0.5], ["S", "4i", 0.368, 0, 0.6929], ["S", "8j", 0.1239, 0.1685, 0.3249]], "relaxed_in": "r²SCAN", "starting_structure": "a calculated one from the Alexandria database"}, "ground_state": {"method": "r²SCAN", "program": "dft", "energy_above_hull_meV_per_atom": 68, "magnetic_order": "ferromagnetic", "kind_of_order_is_decided_in_this_method": false}, "notes_on_the_results": {"notes": ["The conductivity isn't settled, since at 600 K the calculated widths of its phonons are on average 8.5% of their frequencies, and we trust this perturbation theory only up to 8%. Without four-phonon scattering, whose calculated rates are unsure once they are so high, the mean width would be 1.7%. The fitted force constants give no imaginary phonon.", "The solution itself came to 1.92 W/(m K), as a mean over directions. That and the figures below may be far off, and count as no values. In our tests, crystals that were too anharmonic mostly came out at 0.4 to 0.9 times their measured conductivities, but CuI at 4 times. The force constants were fitted to the forces in 128 randomly displaced supercells, without the long-range forces of Born charges, which need a gap.", "By direction, the solution came to 1.71 W/(m K) along a, 1.75 along b and 2.13 along c, and its principal values are 1.55, 1.75 and 2.45. The lowest lies 25° from a.", "The forces are those of the ferromagnetic state that was calculated, at 0 K. Heat that the spins carry is left out, and so is their scattering of phonons. That scattering would lower the lattice's part, above all where the spins are disordered. In r²SCAN the crystal has no gap, or one of under 0.1 eV. Heat that electrons carry, which is most of a good metal's, is left out, and so is their scattering of phonons. In our test, InAs, InSb and black phosphorus, whose calculated gaps are under 0.1 eV, came within 13% of their measured conductivities. Cu, TiC and θ-TaN came within 15% of the lattice's part in published calculations that have that scattering, but W was 4 times as high. Al was about 2 to 3.5 times as high as published even without it. TiN, HfN, TaC and NbC, which were checked for their high values, were 4 to 9 times as high as published lattice parts.", "The heat capacity is 2.00 MJ/(m³ K). In displacements as large as classical thermal motion's, the cubic forces are 26% of the harmonic ones. The strongest bonds set that figure, which says little of a loosely held atom. Over all the modes, most of which carry little heat, the phonons' widths are on average 8.5% of their frequencies, and would be 1.7% without four-phonon scattering. Four-phonon collisions make 24% of the scattering of those that carry the heat.", "Half of the heat is carried by phonons below 68 cm⁻¹, and nine tenths below 148, in a spectrum that reaches 395 and whose widest gap runs from 224 to 246. Half is carried by free paths of over 8.5 nm, in modes that hold 1.7% of the heat capacity. Half is carried by phonons that are faster than 2.6 km/s, and half by those that live longer than 3.1 ps. These medians follow whichever modes still carry the heat, so more scattering can raise them.", "By frequency, in steps of 20 cm⁻¹ from zero, the shares of the heat are 23, 14, 7, 19, 15, 7, 4, 5 and 3%, with 4% above 180. By branch, counted from the lowest at each wavevector, the first 6 carry 24, 11, 1, 0, 17 and 15%, and the other 27 together 32%.", "These are the 8 modes with the largest shares of the heat on this mesh of 810 wavevectors, each with its number of equivalent wavevectors, its frequency, speed and lifetime, and their joint share: branch 1 at q = (1/9, 0, 0), ×2, 12 cm⁻¹, 4.5 km/s, 64 ps, 6.8%; branch 1 at q = (1/9, 1/5, 0), ×4, 14 cm⁻¹, 3.9 km/s, 27 ps, 3.6%; branch 2 at q = (1/9, 0, −1/9), ×2, 19 cm⁻¹, 4.3 km/s, 33 ps, 2.9%; branch 1 at q = (0, 1/5, 1/9), ×4, 17 cm⁻¹, 2.3 km/s, 31 ps, 1.4%; branch 2 at q = (0, 0, 1/9), ×2, 5 cm⁻¹, 1.1 km/s, 240 ps, 1.1%; branch 2 at q = (0, 1/5, 0), ×2, 16 cm⁻¹, 2.3 km/s, 36 ps, 1.1%; branch 1 at q = (1/9, 0, −1/9), ×2, 16 cm⁻¹, 2.5 km/s, 36 ps, 1.0%; branch 1 at q = (0, 1/5, 0), ×2, 7 cm⁻¹, 1.2 km/s, 120 ps, 1.0%. The modes nearest Γ also stand for the longer waves that the mesh misses, so their shares, and those of the lowest frequencies, depend on the mesh. The four-phonon rates are sampled at random, so the lifetime and share of a mode that is scattered mostly that way can be far off.", "It would be 88% higher without four-phonon scattering, the same with one isotope of each element, and the same by relaxation times, which treat every collision as resisting the flow. The rise without four-phonon scattering is more than those collisions' share suggests, partly since it rests on modes with little other scattering, which are sampled coarsely. Tunnelling between modes gives 10% of it, or 0.19 W/(m K), which is left out of the shares of the heat above. Our own correction for the longest sound waves, which phono3py's mesh samples poorly, gives 9% of the conductivity. In grains of 100 nm, whose walls scatter every phonon, it is 1.56 W/(m K), or 81% as much. That includes 0.19 W/(m K) of tunnelling, which was calculated again with the walls' scattering added to the modes' widths. Of the heat in those grains, tunnelling aside, half is carried below 77 cm⁻¹ and nine tenths below 157, and the lowest three branches carry 23%. With tunnelling, the conductivity within such a grain is 1.50 W/(m K) along a, 1.53 along b and 1.54 along c. Tunnelling isn't calculated again for the mean values without four-phonon scattering and with one isotope of each element, but is held at 0.19 W/(m K).", "By the fitted force constants, the lowest optical mode at Γ is 32 cm⁻¹, moving the atoms mostly along a, with 99% of its kinetic energy on Ag; and the lowest mode of the waves that double the cell, at q = (0, 0, 1/2), is 13 cm⁻¹, moving the atoms mostly along a, with 47% of its kinetic energy on S (30% on S2 and 17% on S1), 27% on Cr and 26% on Rh. Under 40 cm⁻¹ the fit can be off by tens of cm⁻¹, and can hide a weak instability. A mode can be low because its atoms are heavy, so these shares needn't show which atom is held most loosely.", "At 600 K its phonons are strongly damped. Heat then also shifts their frequencies, which is left out, and can change the value by a third or more.", "In its harmonic spectrum, by frozen waves, a mode at Γ or on the zone's boundary is too soft, beside the calculation's noise, to be sure of its frequency or that it's real.", "The remaining notes are on the crystal's structure and ground state.", "The magnetic order is undecided, since the lowest states are too close to rank with confidence.", "The ground state's bands, in r²SCAN, touch or overlap only slightly, and that functional can close a real gap."]}, "run_times": {"this_property": ["Drawing of randomly displaced supercells: 2 s on 4 vCPUs (AMD EPYC).", "r²SCAN single point, 132 runs (spin-polarised): from 15 s (33 atoms, 24 k-points) to 3.1 min (55 atoms, 48 k-points) on 16 vCPUs, summing to 2.3 h.", "phono3py and FourPhonon, phonon Boltzmann transport with three-phonon scattering and randomly sampled four-phonon processes, after a fit of force constants to given forces (11 atoms, 810 three-phonon q-points): 5.2 min on 16 vCPUs (AMD EPYC).", "Together these used 38 vCPU-hours."]}}